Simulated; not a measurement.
{"material": "amorphous Si₇₆Al₂₄ oxynitride with 57% N", "family": "silicate glasses and oxynitrides", "design": {"base": "Si", "second": "Al", "second_percent": 24, "third": null, "third_percent": 0, "fourth": null, "fourth_percent": 0, "nitrogen": 57}, "nominal_atomic_percent": {"Al": 9.74, "N": 33.86, "O": 25.54, "Si": 30.86}, "method": "One cell of this glass, which learned potentials quenched from the melt and DFT then relaxed. One cell's values scatter about the glass's. Springs kept the hot anions from pairing. So fast a quench leaves more disorder than a real glass has, and the composition may really crystallise or unmix. VASP then calculated the cells in r²SCAN+rVV10 at one k-point, without spin. A learned potential proposes how the ions follow a strain or a field, and directions in which it slides are pinned. That can leave one cell's modulus a fifth too high. The moduli are Voigt's averages, an upper bound. Neighbours are counted within 1.32 times the cation's usual distance to its three nearest anions, and their means are over the cations. The mean bond length averages each kind of bond's median. The formation energy is from the elements' crystals and molecules, with no correction. The electrons' responses are plain r²SCAN's. The spectrum is of independent electrons on a finer mesh, with the empty bands raised by HSE06's shift. Tauc's line is fitted where α is 30,000 to 200,000 per cm, and no gap is given where it ends well below the cells' lowest transitions. The index is at 633 nm, from ε∞ in a finite field, with that spectrum's dispersion.", "check_against_measurements": {"summary": "Against measurements on dense films and bulk glasses of oxides and oxynitrides, this method's mean error, and its root-mean-square error in a change, were: density 1% low and 5% (45 cases); Young's modulus 18% low and 21% (29 cases); index 1% high and 3% (34 cases); dielectric constant κ 3% low and 37% (76 cases); Tauc gap 13% low and 23% (31 cases, and 1 with no value). Over amorphous materials of all sorts, they were 1% high and 2% for 50 bond lengths, and 1% high and 13% for 53 coordination numbers. No formation energy or thermal conductivity was compared.", "properties": {"density": {"bar": "met", "least_change_taken_as_resolved": "12%"}, "Young's modulus": {"bar": "missed, with an error in a change of 21% (23% among films), against a bar of 11% and 64% for predicting no change", "least_change_taken_as_resolved": "26%"}, "refractive index": {"bar": "missed, with an error in a change of 4.1% among films, against a bar of 3.5% and 19% for predicting no change", "least_change_taken_as_resolved": "7%"}, "dielectric constant κ": {"bar": "missed, with an error in a change of 37% (45% among films), against a bar of 15% and 90% for predicting no change", "least_change_taken_as_resolved": "45%"}, "Tauc gap": {"bar": "missed, with an error in a change of 23%, against a bar of 9% and 39% for predicting no change", "least_change_taken_as_resolved": "26%"}, "mean bond length": {"bar": "missed, with an error in a change of 2.7% among films, against a bar of 2% and 22% for predicting no change", "least_change_taken_as_resolved": "4%"}, "mean coordination number": {"bar": "missed, with an error in a change of 13% (15% among films), against a bar of 10% and 69% for predicting no change", "least_change_taken_as_resolved": "17%"}}}, "atoms_in_the_cell": {"Al": 10, "N": 34, "O": 26, "Si": 31}, "density_g_per_cm3": 2.876, "youngs_modulus_gpa": 177.218, "mean_coordination": 4.049, "mean_bond_length_angstrom": 1.747, "formation_energy_ev_per_atom": -1.866, "static_dielectric_constant": 7.423, "refractive_index": 1.835, "tauc_gap_ev": 4.917, "bulk_modulus_gpa": 120.448, "shear_modulus_gpa": 70.617, "electronic_dielectric_constant": 3.29, "hse06_gap_between_levels_at_gamma_ev": 4.153, "failures": [], "structure_from_the_learned_potential": {"cubic_cell_side_angstrom": 10.547, "positions_angstrom": {"Al": [[2.362, 1.204, 7.518], [5.478, 1.016, 7.851], [8.11, 5.034, 3.048], [1.584, 2.548, 10.459], [6.447, 7.617, 1.108], [3.851, 8.567, 2.161], [5.476, 10.298, 0.273], [3.832, 2.391, 9.659], [0.314, 9.482, 1.544], [5.378, 6.318, 3.33]], "N": [[5.462, 8.531, 10.424], [8.216, 4.118, 1.28], [4.258, 6.114, 9.524], [6.477, 0.169, 4.33], [5.621, 8.141, 2.815], [8.395, 6.727, 2.104], [10.094, 8.025, 7.847], [6.818, 10.195, 1.567], [1.467, 6.369, 9.186], [10.341, 2.365, 10.533], [5.713, 9.734, 7.715], [10.067, 5.404, 7.084], [3.159, 2.123, 1.096], [9.035, 6.93, 5.094], [3.426, 10.526, 6.521], [7.444, 7.16, 7.603], [9.277, 6.007, 9.65], [2.671, 3.855, 9.845], [6.935, 6.187, 10.373], [5.383, 3.698, 0.229], [5.843, 2.246, 2.168], [0.283, 8.656, 10.405], [3.819, 6.171, 4.27], [1.273, 10.374, 4.777], [9.509, 4.582, 4.09], [8.104, 9.312, 6.49], [3.8, 1.004, 3.687], [8.204, 9.091, 3.719], [0.173, 8.301, 3.03], [6.561, 5.132, 3.923], [7.763, 1.667, 10.506], [3.058, 8.855, 3.904], [7.924, 4.111, 6.07], [2.893, 7.811, 0.69]], "O": [[0.619, 2.381, 4.303], [0.312, 3.627, 2.049], [9.087, 2.613, 8.168], [3.987, 2.438, 7.619], [2.978, 4.961, 7.422], [1.589, 7.59, 5.385], [5.363, 4.557, 6.448], [2.311, 1.339, 9.254], [1.603, 0.069, 1.967], [5.825, 2.671, 4.844], [8.774, 1.817, 2.323], [4.187, 7.901, 6.271], [7.236, 4.442, 8.598], [9.248, 0.776, 5.167], [4.074, 10.194, 1.43], [1.567, 4.861, 3.87], [9.423, 10.249, 1.084], [8.044, 9.133, 9.28], [3.395, 8.643, 8.648], [5.044, 1.043, 9.611], [6.716, 2.083, 7.434], [3.263, 3.561, 5.279], [0.897, 1.563, 6.726], [3.877, 4.114, 2.752], [9.86, 0.233, 8.92], [5.242, 6.095, 1.539]], "Si": [[6.873, 2.908, 0.849], [6.665, 9.476, 3.108], [3.203, 7.488, 5.06], [0.287, 1.141, 5.292], [6.434, 4.142, 5.263], [3.934, 3.889, 6.709], [10.459, 6.362, 8.356], [5.554, 1.508, 3.78], [8.857, 7.74, 6.611], [9.26, 1.657, 9.443], [2.801, 5.265, 9.022], [8.174, 0.606, 1.32], [8.052, 10.212, 5.052], [0.356, 3.833, 3.668], [3.124, 4.658, 4.078], [1.251, 8.75, 4.234], [3.014, 10.477, 4.809], [9.722, 9.157, 9.134], [9.153, 7.693, 3.485], [9.235, 5.226, 5.664], [1.523, 7.599, 10.321], [4.183, 9.163, 7.29], [7.716, 5.992, 8.805], [4.432, 3.119, 1.645], [4.077, 7.805, 9.905], [7.158, 8.883, 7.883], [3.045, 0.752, 2.079], [8.484, 5.808, 0.595], [5.383, 5.425, 0.044], [7.768, 3.298, 7.541], [9.579, 2.921, 1.371]]}}, "structure_relaxed_by_dft": {"cubic_cell_side_angstrom": 10.549, "positions_angstrom": {"Al": [[2.352, 1.201, 7.517], [5.495, 1.029, 7.879], [8.108, 5.029, 3.047], [1.588, 2.543, 10.461], [6.447, 7.591, 1.121], [3.859, 8.563, 2.147], [5.48, 10.297, 0.283], [3.827, 2.379, 9.66], [0.319, 9.487, 1.548], [5.381, 6.322, 3.336]], "N": [[5.465, 8.526, 10.444], [8.215, 4.124, 1.277], [4.254, 6.114, 9.529], [6.474, 0.171, 4.33], [5.63, 8.138, 2.819], [8.385, 6.73, 2.099], [10.093, 8.018, 7.856], [6.819, 10.212, 1.575], [1.467, 6.364, 9.201], [10.344, 2.372, 10.531], [5.706, 9.75, 7.716], [10.074, 5.395, 7.09], [3.156, 2.117, 1.09], [9.05, 6.932, 5.098], [3.406, 10.526, 6.518], [7.444, 7.169, 7.609], [9.277, 6.014, 9.652], [2.678, 3.849, 9.849], [6.928, 6.178, 10.37], [5.383, 3.695, 0.23], [5.837, 2.257, 2.181], [0.275, 8.652, 10.408], [3.821, 6.172, 4.271], [1.256, 10.368, 4.771], [9.51, 4.584, 4.085], [8.098, 9.316, 6.49], [3.797, 1.005, 3.689], [8.207, 9.091, 3.73], [0.177, 8.284, 3.019], [6.563, 5.132, 3.925], [7.77, 1.672, 10.503], [3.058, 8.856, 3.9], [7.932, 4.106, 6.067], [2.89, 7.822, 0.688]], "O": [[0.627, 2.374, 4.267], [0.313, 3.648, 2.038], [9.107, 2.611, 8.158], [3.999, 2.438, 7.626], [2.976, 4.961, 7.425], [1.591, 7.581, 5.384], [5.366, 4.558, 6.455], [2.308, 1.335, 9.249], [1.609, 0.058, 1.963], [5.826, 2.671, 4.857], [8.766, 1.835, 2.318], [4.193, 7.916, 6.265], [7.254, 4.434, 8.6], [9.243, 0.789, 5.165], [4.09, 10.199, 1.445], [1.563, 4.865, 3.881], [9.428, 10.253, 1.109], [8.043, 9.144, 9.285], [3.397, 8.64, 8.646], [5.051, 1.046, 9.634], [6.731, 2.082, 7.443], [3.27, 3.559, 5.276], [0.908, 1.586, 6.698], [3.856, 4.114, 2.741], [9.868, 0.231, 8.917], [5.247, 6.085, 1.548]], "Si": [[6.869, 2.902, 0.856], [6.672, 9.48, 3.108], [3.208, 7.491, 5.06], [0.285, 1.144, 5.273], [6.438, 4.143, 5.267], [3.934, 3.888, 6.711], [10.465, 6.357, 8.362], [5.546, 1.513, 3.787], [8.856, 7.749, 6.612], [9.27, 1.658, 9.44], [2.8, 5.261, 9.03], [8.178, 0.609, 1.318], [8.047, 10.22, 5.055], [0.356, 3.836, 3.66], [3.123, 4.661, 4.077], [1.249, 8.742, 4.23], [3.004, 10.48, 4.808], [9.724, 9.155, 9.135], [9.155, 7.695, 3.49], [9.245, 5.225, 5.665], [1.518, 7.599, 10.331], [4.175, 9.177, 7.289], [7.714, 5.991, 8.802], [4.424, 3.114, 1.641], [4.083, 7.807, 9.905], [7.151, 8.892, 7.887], [3.048, 0.752, 2.08], [8.476, 5.809, 0.589], [5.372, 5.416, 0.046], [7.785, 3.295, 7.538], [9.581, 2.932, 1.363]]}}, "run_times": ["melt and quench on the learned potential PET-MAD-S 1.6, 6 runs (96 to 101 atoms): 6,326 to 7,025 s each on 4 vCPUs (AMD EPYC).", "r²SCAN+rVV10 relaxation in VASP, 6 runs (96 to 101 atoms): 193 to 371 s each on 16 vCPUs (AMD EPYC).", "r²SCAN response to a field in VASP, 4 runs (96 to 101 atoms): 623 to 880 s each on 16 vCPUs (AMD EPYC).", "r²SCAN+rVV10 force constants in VASP, 4 runs (96 to 101 atoms): 361 to 723 s each on 16 vCPUs (AMD EPYC).", "r²SCAN+rVV10 elastic constants in VASP, 6 runs (96 to 101 atoms): 442 to 727 s each on 16 vCPUs (AMD EPYC, Intel Xeon).", "HSE06 levels in VASP, 4 runs (96 to 101 atoms): 84 to 139 s each on 16 vCPUs (AMD EPYC, Intel Xeon).", "r²SCAN optical spectrum in VASP, 4 runs (96 to 101 atoms): 421 to 645 s each on 16 vCPUs (AMD EPYC)."]}